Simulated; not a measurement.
{"formula": "C26H20N2O4S4", "space_group": "P-1", "property": "Bader charges", "method": {"name": "r²SCAN+rVV10, with Bader's analysis of the density", "program": "our DFT code", "known_error": "In our tests on over 100 crystals, our DFT code's and VASP's mean charges of an element differed by 0.01 e in the median, and by about 0.3 e at most, in perchlorates, where our DFT code's match a calculation with all the electrons."}, "notes": ["Sites are numbered by element in the order of the structure's list, and are given only where an element's atoms differ by 0.05 e or more.", "A Bader charge is not an oxidation state: in a salt it's usually smaller, and in an alloy it also counts how the atoms share the space.", "Our own script averages the atoms' charges, and gives any maximum of the density on a bond between two like atoms of a non-metal or metalloid to those atoms."], "caution": "The crystal's structure or ground state is in some doubt; see the notes after the results.", "structure": {"cell": {"a": 4.848, "b": 5.418, "c": 22.508, "alpha": 83.82, "beta": 91.99, "gamma": 81.71}, "sites": [["C", "2i", -0.0661, 0.225, 0.2286], ["C", "2i", 0.0105, 0.2833, 0.5734], ["C", "2i", 0.0587, 0.471, 0.5299], ["C", "2i", 0.1148, 0.6925, 0.9305], ["C", "2i", 0.1649, 0.2786, 0.6274], ["C", "2i", 0.0707, 0.5811, 0.1783], ["C", "2i", 0.2758, 0.6362, 0.8752], ["C", "2i", 0.1419, 0.3137, 0.2662], ["C", "2i", 0.2935, 0.8086, 0.9736], ["C", "2i", 0.2248, 0.5259, 0.2377], ["C", "2i", 0.3344, 0.4642, 0.6261], ["C", "2i", 0.5181, 0.5126, 0.6732], ["C", "2i", 0.4186, 0.6285, 0.2711], ["H", "2i", 0.0756, 0.177, 0.0834], ["H", "2i", -0.0527, 0.481, 0.0485], ["H", "2i", 0.1347, 0.8459, 0.434], ["H", "2i", 0.1523, 0.1494, 0.6671], ["H", "2i", 0.2001, 0.8217, 1.0168], ["H", "2i", 0.4289, 0.4662, 0.8853], ["H", "2i", 0.3868, 0.7921, 0.8605], ["H", "2i", 0.5016, 0.699, 0.9817], ["H", "2i", 0.3194, 0.9977, 0.9546], ["H", "2i", 0.4886, 0.2064, 0.7432], ["O", "2i", 0.194, 0.9511, 0.7616], ["O", "2i", 0.081, 0.7494, 0.1388], ["N", "2i", 0.097, 0.6074, 0.824], ["S", "2i", 0.2997, 0.6435, 0.5571], ["S", "2i", 0.3008, 0.2312, 0.3352]], "relaxed_in": "r²SCAN+rVV10", "starting_structure": "a measured one from the Crystallography Open Database"}, "values": {"mean_charges_e": {"C": 0.2, "H": 0.05, "O": -1.21, "N": -1.26, "S": 0.29}, "charges_of_unlike_sites_e": {"C1": 1.5, "C2": 0.0, "C3": -0.19, "C4": 0.03, "C5": 0.0, "C6": 1.51, "C7": 0.35, "C8": -0.29, "C9": -0.02, "C10": 0.0, "C11": -0.2, "C12": -0.17, "C13": 0.02, "H1": 0.03, "H2": 0.01, "H3": 0.07, "H4": 0.12, "H5": 0.02, "H6": 0.05, "H7": 0.06, "H8": 0.0, "H9": 0.02, "H10": 0.15, "S1": 0.24, "S2": 0.34}, "mean_basin_volumes_Å3": {"C": 9.3, "H": 6.6, "O": 18.1, "N": 11.6, "S": 24.3}}, "ground_state": {"method": "r²SCAN+rVV10", "program": "our DFT code", "energy_above_hull_meV_per_atom": 207, "magnetic_order": "none"}, "notes_on_the_results": {"notes": ["The basins leave out 3% of the cell, where the density is under 0.001 electrons per bohr³.", "The remaining notes are on the crystal's structure and ground state.", "The crystal's relaxation moved far from the starting structure.", "Its volume ends 10% smaller and its cell's a ends 8% shorter than in the measured structure from which it began. The calculation leaves out thermal and zero-point expansion.", "In our tests on crystals of molecules, so narrow a gap in r²SCAN+rVV10 was typically 25 to 40% narrower than HSE06's, which may itself be too narrow."]}, "run_times": {"this_property": ["Our DFT code, r²SCAN+rVV10 single point with Bader charges (56 atoms, 72 k-points): 51 s on 16 vCPUs (AMD EPYC)."]}}